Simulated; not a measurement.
{"formula": "Si3N4", "space_group": "Fd-3m", "property": "the band gap in LAK, TASK, mTASK or HLE17, semilocal stand-ins for a hybrid", "method": {"name": "a meta-GGA made for gaps, starting from the crystal as relaxed in r²SCAN", "program": "VASP 6.6.1", "settings": {"functional": "mTASK"}, "run_in": "mTASK", "in_general": "Each meta-GGA is self-consistent on the ground state's structure and magnetic order, without spin–orbit coupling. In our tests against measured gaps, mean errors for s–p semiconductors and wide-gap insulators were: TASK +0.1 and −0.5 eV, mTASK +0.4 and +0.5, LAK −0.2 and −2.4, HLE17 −0.3 and −1.7, and r²SCAN −0.6 and −2.5. All were low for oxides with empty d shells, and TASK averaged −0.7 in oxides and fluorides. VASP gives the levels, and our own scripts find the band edges. Any check in GPAW calls Libxc through a wrapper of our own for LAK and HLE17, and makes some of its PAW files afresh."}, "structure": {"origin_choice": 2, "cell": {"a": 7.73}, "sites": [["Si", "8a", 0.125, 0.125, 0.125], ["Si", "16d", 0.5, 0.5, 0.5], ["N", "32e", 0.2574, 0.2574, 0.2574]], "relaxed_in": "r²SCAN", "starting_structure": "a calculated one from the Open Quantum Materials Database"}, "values": {"band_gap_in_mTASK_in_eV": 5.11, "excess_of_the_least_direct_gap_over_the_band_gap_in_mTASK_in_eV": 0.01}, "notes_on_the_results": {"notes": ["Band gap in mTASK, by VASP, on the structure that r²SCAN gave: 5.11 eV, indirect, from a point near k = (0.22, 0.22, 0) to Γ. At their nearest, the two edges' k-points lie 0.26 Å⁻¹ apart. The least direct gap is 5.12 eV, at Γ. Here k is in the reciprocal axes of the conventional cell.", "Band gap in r²SCAN itself, by our DFT code in the ground state: 4.03 eV, indirect, from a point near k = (0.29, 0.29, 0) to Γ."]}, "run_times": {"this_calculation": ["VASP, mTASK ground state and band-edge search (14 atoms, 5×5×5 k-mesh): 98 s on 16 vCPUs (AMD EPYC)."]}}